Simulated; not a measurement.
{"formula": "Y6Al2N", "space_group": "Fm-3m", "property": "plasma frequency and Fermi velocity", "method": {"name": "r²SCAN", "program": "The DFT code and BoltzTraP2 26.3.1", "known_error": "In our tests on 28 metals, its plasma frequencies missed the measured ones by 13% in the median and were mostly too high, most of all in the magnets Fe and FeSn, at 1.7 and 2.6 times the measured."}, "notes": ["BoltzTraP2 interpolated the bands from 104 irreducible k-points. The sums over the Fermi surface are at 300 K, without spin–orbit coupling. The plasma frequency is Drude's, unscreened. All electrons are taken to have one mean free path λ, which isn't calculated. Correlations that make electrons heavier are left out."], "structure": {"cell": {"a": 9.609}, "sites": [["Y", "24e", 0.2449, 0, 0], ["Al", "8c", 0.25, 0.25, 0.25], ["N", "4a", 0, 0, 0]], "relaxed_in": "r²SCAN", "starting_structure": "a calculated one from the Alexandria database"}, "values": {"plasma_frequency_eV": 2.67, "rms_fermi_velocity_1e5_m_per_s": 2.79, "resistivity_times_mean_free_path_1e-16_ohm_m2": 20.7}, "ground_state": {"method": "r²SCAN", "program": "dft", "energy_above_hull_meV_per_atom": 76, "magnetic_order": "none"}, "notes_on_the_results": {"notes": ["On their own k-mesh, these sums have 0.87 states per eV and atom at the Fermi level."]}, "run_times": {"this_property": ["r²SCAN single point with band energies, 3 runs (9 atoms, 6×6×6 k-mesh): from 10 s (bands at 20 k-points) to 21 s (bands at 104 k-points) on 4 vCPUs (AMD EPYC), summing to 42 s.", "r²SCAN single point with band energies, 2 runs (9 atoms, 6×6×6 k-mesh, bands at 320 k-points): 10 to 19 s each on 16 vCPUs (AMD EPYC).", "BoltzTraP2, band interpolation and Boltzmann transport, 3 runs (9 atoms, 5 bands): from 3 s (20 irreducible k-points) to 4 s (104 irreducible k-points) on 4 vCPUs (AMD EPYC), summing to 11 s.", "Together these used 11 vCPU-minutes."]}}